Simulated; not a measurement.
{"formula": "Co7(TeO3)4Br6", "space_group": "C2/c", "property": "orbital make-up of the electronic states", "method": {"name": "r²SCAN+U (U = 2.3 eV on Co), with Löwdin's projections of the states", "program": "our DFT code", "known_error": "In our tests on eleven compounds of Cr to Ni, VASP's U, which acts on other orbitals than our DFT code's, gave the d states 1 to 9 points more of the valence edge, in one made the lowest empty state another band's, and moved the d states' centre up by up to 0.4 eV and the anion's p down by up to 0.6 in the five where those were compared, while another choice of orbitals often changes a share by 10 to 60% of itself."}, "notes": ["Our DFT code projects the states on free atoms' orbitals, made orthogonal by Löwdin's method, and our own script averages over energy, so counts and shares are approximate.", "A shell's centre is the mean energy of the middle 80% of its filled states, over all its element's atoms, and its marks are the means around their 10% and 90% points. Its count includes its share of the bonds, so a formally empty shell has one too.", "What a shell has below the lowest energy that is counted, as in the 2s bands of N, O and F, is left out, so its count can be short.", "Energies are from the valence-band top, and states are counted down to −12 eV, or −17 for Te 5s. A shell may have gaps between its marks, so its centre is a mean and needn't be a level. Weight in a distant band can pull a mark far out, and the centre too.", "The U lowers the filled states of the shell that it acts on and raises the empty ones, so these figures depend on its size.", "The shares of the highest filled and the lowest empty state are means over any states that are degenerate with them. Those within 0.3 eV can differ, since a flatter band nearby can outweigh that state.", "The rest of the states lies in shells that aren't named, such as most elements' outer s, or in no orbital, as between the atoms. Most metals' empty p shells aren't projected on, so their neighbours' counts and shares take in part of that weight.", "These states are calculated without spin–orbit coupling, which would split Br 4p and Te 5p.", "The remaining notes are on the crystal's structure and ground state.", "In our tests on oxides, the gap in r²SCAN with a U missed measured ones by 0.5 eV on average, and was about as often too wide as too narrow.", "r²SCAN+U can choose the wrong magnetic order, or give one to a crystal that really has none."], "caution": "The crystal's structure or ground state is in some doubt; see the notes after the results.", "values": {"filled_shells": {"Co 3d": {"electrons_per_atom": 7.2, "centre_eV": -2.81, "lower_mark_eV": -5.3, "upper_mark_eV": -0.5}, "Te 5s": {"electrons_per_atom": 1.4, "centre_eV": -8.75, "lower_mark_eV": -10.4, "upper_mark_eV": -2.0}, "Te 5p": {"electrons_per_atom": 1.9, "centre_eV": -4.63, "lower_mark_eV": -6.3, "upper_mark_eV": -1.4}, "Br 4p": {"electrons_per_atom": 5.6, "centre_eV": -1.53, "lower_mark_eV": -3.5, "upper_mark_eV": -0.4}, "O 2p": {"electrons_per_atom": 5.1, "centre_eV": -3.48, "lower_mark_eV": -6.6, "upper_mark_eV": -1.0}}, "shares_within_0.3_eV_of_the_valence_band_top_percent": {"Br 4p": 37, "Co 3d": 34, "O 2p": 23, "Te 5p": 2, "Te 5s": 2, "the rest": 2}, "shares_within_0.3_eV_of_the_conduction_band_bottom_percent": {"Co 3d": 83, "Te 5p": 8, "O 2p": 4, "Br 4p": 1, "the rest": 4}, "shares_of_the_highest_filled_state_percent": {"O 2p": 36, "Br 4p": 34, "Co 3d": 23, "Te 5s": 2, "Te 5p": 2, "the rest": 3}, "shares_of_the_lowest_empty_state_percent": {"Co 3d": 89, "Te 5p": 4, "O 2p": 4, "Br 4p": 1, "the rest": 2}, "other_spins_edge_below_the_valence_band_top_eV": 0.02, "other_spins_edge_above_the_conduction_band_bottom_eV": 0.31, "top_and_bottom_have_opposite_spins": false}, "structure": {"cell": {"a": 20.838, "b": 8.573, "c": 14.76, "beta": 124.43}, "sites": [["Co", "4a", 0, 0, 0], ["Co", "8f", 0.1629, 0.1048, 0.1601], ["Co", "8f", 0.2109, 0.307, 0.8782], ["Co", "8f", 0.2112, 0.3201, 0.3813], ["Te", "8f", 0.1185, 0.009, 0.4015], ["Te", "8f", 0.1784, 0.5025, 0.1416], ["Br", "8f", 0.0485, 0.2435, 0.1441], ["Br", "8f", 0.092, 0.1814, 0.6781], ["Br", "8f", 0.1157, 0.4865, 0.8862], ["O", "8f", 0.0958, 0.0295, 0.007], ["O", "8f", 0.1843, 0.18, 0.4716], ["O", "8f", 0.1984, 0.1366, 0.9601], ["O", "8f", 0.2114, 0.2985, 0.1435], ["O", "8f", 0.2258, 0.4983, 0.3001], ["O", "8f", 0.2318, 0.1114, 0.3262]], "relaxed_in": "r²SCAN+U (U = 2.3 eV on Co)", "starting_structure": "a calculated one from the Materials Project"}, "ground_state": {"method": "r²SCAN+U", "program": "our DFT code", "energy_above_hull_meV_per_atom": 0, "magnetic_order": "ferrimagnetic"}, "notes_on_the_results": {"notes": ["The remaining notes are on the crystal's structure and ground state.", "The electrons with a U may settle in several states, and this is the lowest that a search found in this cell."]}, "run_times": {"this_property": ["Our DFT code, r²SCAN+U single point with density of states (58 atoms, 4×4×4 k-mesh, 8×8×8 k-mesh for the density of states, spin-polarised): 28 min on 16 vCPUs (AMD EPYC)."]}}